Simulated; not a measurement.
{"molecule": "Ir(SiH3)(CO)", "what": "How carbonyl(silyl)iridium ionises, takes up an electron and breaks into ions, in the gas", "formula": "CH3IrOSi", "ligands": {"SiH3": "silyl", "CO": "carbonyl"}, "about": "Each species is calculated as one molecule in vacuum, in its lowest form found. Molecules are chosen to fill series, and some have never been made.", "series": ["The ions of M(SiH3)(CO), in the gas", "The ions of Ir(CO)X, in the gas", "The ions of Ir(SiH3)(CO)ₙ, in the gas", "Ions by the loss of SiH3 from M(SiH3)(CO), in the gas", "Ions by the loss of X from Ir(CO)X, in the gas", "Ions by the loss of SiH3 from Ir(SiH3)(CO)ₙ, in the gas", "Ions by the loss of CO from M(SiH3)(CO), in the gas", "Ions by the loss of CO from Ir(CO)X, in the gas", "Ions by the loss of CO from Ir(SiH3)(CO)ₙ, in the gas"], "method": {"program": "PySCF 2.15.1, with density fitting. Our own code converges most of its orbitals, by direct minimisation, moves the atoms, and does some of its sums in a faster order.", "structures": "Relaxed in ωB97X-D3(BJ) and def2-TZVP (def2-SVP on C and H past 12 atoms), with core potentials beyond Kr, and with diffuse s and p functions for an anion. Differences of its forces gave the harmonic vibrations. Hirshfeld's charges and spins rest on spherical, spin-restricted Hartree–Fock atoms in their ground configurations, with fractional fillings.", "search": "A neutral's shapes, conformers and spins were searched with the learned potential OrbMol-v2, and then with DFT. Each ion was relaxed in its likely spins, first in def2-SVP, from the neutral's structure, from forms that the potential proposed and, with up to 8 atoms, from stretched and bent ones. It's the lowest form that any start reached, even if its bonds changed. Other isomers weren't searched for, and may lie lower.", "energies": "Differences of single points on those structures, with all electrons and scalar relativity (X2C), in x2c-TZVPPall with diffuse s, p and d functions (on H, x2c-TZVPall with a diffuse s). Each electronic state is the lowest found in ωB97X-D3(BJ), and the other methods start from it. Open shells are unrestricted, and so is a singlet where that was found to lower it. The main method is ωB97M-V, whose VV10 term is added after convergence, and B2GP-PLYP is a double hybrid. Each species has the spin that is lowest in ωB97M-V, unless all three other functionals put another lower. PBE0, and r²SCAN more so, tend to spread a hole or an extra electron too widely, which makes such ions too stable. An anion counts only if it holds its electron, in ωB97M-V and at its own structure, since the energy of one that doesn't depends on the basis.", "CCSD(T)": "On BHandHLYP's determinant of the same state, in x2c-QZVPPall with diffuse s to f functions (on H, x2c-TZVPPall with diffuse s and p). The empty orbitals are cut to the natural ones with fillings over about 10⁻⁴, and MP2 adds the rest. The valence is correlated, with the outer core of groups 1 to 12 and the filled d shell of groups 13 and 14. It isn't extrapolated to a complete basis.", "shared_terms": "Every method's value includes the same spin–orbit shift, from two-component X2C with Boettger's screening, in a split-valence basis, with 30% exact and 70% non-collinear Slater exchange, whose spin part is scaled where a transition metal's spin would otherwise change. In tests that scaling itself lowered a state by up to 0.14 eV (2% of an ionisation energy), and which states had it isn't recorded. The shift can also miss much of a degenerate level's lowering, which matters most in small radicals of heavy metals. Adiabatic values and thresholds are for 0 K, with the same unscaled zero-point energies. Vertical ones have none. An affinity is positive where the anion lies below the neutral.", "neutrals_whose_search_was_refined_in_PBE0-D3(BJ)_in_dft": ["SiH3", "CO"]}, "checks_against_measurements": ["On 24 measured vertical ionisation energies of transition metals' compounds (d⁰ and d¹⁰ halides and oxides, metallocenes and two carbonyls), ωB97M-V is off by a mean of 0.22 eV (2.3%), which passes the limit of 5% that was set beforehand, as do its trends. It had no case like this one, so this counts as unchecked.", "On 23 measured adiabatic ionisation energies of transition metals' compounds (small oxides, carbonyls, Cp compounds and three monofluorides), ωB97M-V is off by a mean of 0.22 eV (2.9%), which passes the limit of 5% that was set beforehand, as do its trends. It had no case like this one, so this counts as unchecked.", "On 36 measured adiabatic electron affinities of transition metals' compounds (mostly oxides and carbonyls, with only two halides), ωB97M-V is off by a mean of 0.20 eV (9.8%), which passes the limit of 12% that was set beforehand, as do its trends. It had no case like this one, so this counts as unchecked.", "On 14 measured vertical detachment energies (two thirds of them of metal halides' closed-shell anions), ωB97M-V is off by a mean of 0.13 eV (2.7%), but that is too few to judge. It gave no value for 1 more. Its mean signed error is -2.0%, and its largest is 0.22 eV. Its differences between related molecules are 17% off, and 5 of the 5 that are clearly not zero have the right sign. The other methods' mean errors are PBE0-D3(BJ) 11.1% on 14, r²SCAN-D4 15.0% on 14, B2GP-PLYP-D3(BJ) 5.4% on 14, CCSD(T) 1.2% on 14.", "On 16 measured thresholds of dissociative ionisation (of halomethanes, three hydrides and three carbonyls), ωB97M-V is off by a mean of 0.25 eV (2.1%), which passes the limit of 3% that was set beforehand, as do its trends. It had no case like this one, so this counts as unchecked.", "Vertical affinities and the other thresholds have no check of their own."], "check_of_the_search": "120 of these molecules, of up to 25 atoms, were drawn at random and calculated again from other starts, with twice the search. Of 63 main-group ones, 59 kept their ionisation energies and adiabatic affinity within 0.05 eV (about 0.5% of an ionisation energy), and in 1 a value changed by over 0.2 eV or only one search found the ion. Of 57 with a transition metal, 54 kept their ionisation energies and adiabatic affinity within 0.05 eV (about 0.5% of an ionisation energy), and in none a value changed by over 0.2 eV or only one search found the ion.", "check_in_a_second_code": "Psi4 1.11 repeated ωB97M-V's single points for 56 small molecules drawn at random, from its own first guess and with no search for the electronic state. Of 99 adiabatic ionisation energies and affinities, 88 agree within 0.02 eV (about 0.2% of an ionisation energy, or 1% of an affinity), and 9 differ by over 0.1 eV. In 8 of those Psi4's total energies are the higher, as they would be if it stopped in a higher state. The median difference is 0.3 meV. ", "doubts": ["Some of these results are doubtful; see the notes after them."], "ionisation": {"vertical_ionisation_energy": {"eV": {"ωB97M-V": 8.13, "PBE0-D3(BJ)": 8.23, "r²SCAN-D4": 8.29, "B2GP-PLYP-D3(BJ)": 8.46, "CCSD(T)": 8.43}, "agreement": "They agree on its sign, and span 0.33 eV (4% of ωB97M-V's).", "of_which_eV": {"spin–orbit": -0.17}}, "adiabatic_ionisation_energy": {"the_ion_is": "rearranged", "eV": {"ωB97M-V": 7.35, "PBE0-D3(BJ)": 7.62, "r²SCAN-D4": 7.75, "B2GP-PLYP-D3(BJ)": 7.82, "CCSD(T)": 7.75}, "agreement": "They agree on its sign, and span 0.47 eV (6% of ωB97M-V's).", "of_which_eV": {"zero-point": -0.02, "spin–orbit": -0.16}}, "the_ion's_relaxation_from_the_neutral's_structure_in_ωB97M-V_eV": -0.77, "the_orbital_that_is_emptied_in_ωB97M-V": {"percent_on": {"Ir 5d": 77, "Ir 6s": 19}, "rms_radius_Å": 1.3, "without_that_electron_it_is_a": "doublet"}, "notes": ["Ir(SiH3)(CO)⁺ has 1 new Ir–H contact at a bonding distance (1.74 Å).", "A spectrum is unlikely to show the adiabatic value, since that form is so unlike the neutral, and a barrier may lie between them.", "In the search's def2-SVP, the lowest form with the neutral's bonds is a doublet 0.3 eV higher, which may not be a minimum."]}, "attachment": {"vertical_electron_affinity": {"eV": {"ωB97M-V": 1.15, "PBE0-D3(BJ)": 1.24, "r²SCAN-D4": 1.32, "B2GP-PLYP-D3(BJ)": 1.24, "CCSD(T)": 1.27}, "agreement": "They agree on its sign, and span 0.17 eV (15% of ωB97M-V's).", "of_which_eV": {"spin–orbit": 0.16}}, "adiabatic_electron_affinity": {"eV": {"ωB97M-V": 2.19, "PBE0-D3(BJ)": 2.04, "r²SCAN-D4": 1.99, "B2GP-PLYP-D3(BJ)": 1.93, "CCSD(T)": 2.01}, "agreement": "They agree on its sign, and span 0.26 eV (12% of ωB97M-V's).", "of_which_eV": {"zero-point": 0.06, "spin–orbit": 0.34}}, "anion's_vertical_detachment_energy": {"eV": {"ωB97M-V": 3.06, "PBE0-D3(BJ)": 3.06, "r²SCAN-D4": 3.13, "B2GP-PLYP-D3(BJ)": 3.34, "CCSD(T)": 3.29}, "agreement": "They agree on its sign, and span 0.28 eV (9% of ωB97M-V's).", "of_which_eV": {"spin–orbit": -0.04}}, "the_ion's_relaxation_from_the_neutral's_structure_in_ωB97M-V_eV": -0.79, "the_extra_electron's_orbital_in_the_relaxed_anion_in_ωB97M-V": {"percent_on": {"Ir 5d": 54, "Ir 6s": 41}, "rms_radius_Å": 1.5, "without_that_electron_it_is_a": "triplet"}}, "breaking": {"a_threshold_is": "The least energy that an electron has to bring, for two parts at rest in their lowest forms. An ion can appear later than that, since no barrier or rate of breaking is calculated, and attachment happens only at the molecule's resonances, which aren't calculated either. A negative threshold means that the step gives out energy. To break a bond into neutrals or an ion pair, an electron usually has to excite the molecule first, which can take several eV more than the energy given. Only the breaks that are listed were calculated, and another, such as one within a ligand or the loss of H2 or HX, may need less.", "breaks": [{"parts": [{"species": "Ir(CO)", "name": "carbonyliridium", "spins": {"Ir(CO)": "doublet", "Ir(CO)⁺": "triplet", "Ir(CO)⁻": "singlet"}, "in_ωB97M-V_eV": {"adiabatic ionisation energy": 8.41, "adiabatic electron affinity": 0.89}}, {"species": "SiH3", "name": "silyl radical", "spins": {"SiH3": "doublet", "SiH3⁺": "singlet", "SiH3⁻": "singlet"}, "in_ωB97M-V_eV": {"adiabatic ionisation energy": 7.97, "adiabatic electron affinity": 1.45}}], "thresholds": [{"bond dissociation energy at 0 K": "Ir(SiH3)(CO) → Ir(CO) + SiH3", "eV": {"ωB97M-V": 2.71, "PBE0-D3(BJ)": 2.82, "r²SCAN-D4": 2.85, "B2GP-PLYP-D3(BJ)": 3.02, "CCSD(T)": 2.92}, "agreement": "They agree on its sign, and span 0.31 eV (11% of ωB97M-V's).", "of_which_eV": {"zero-point": -0.11, "spin–orbit": -0.32}}, {"dissociative ionisation": "e⁻ + Ir(SiH3)(CO) → Ir(CO)⁺ + SiH3 + 2 e⁻", "eV": {"ωB97M-V": 11.12, "PBE0-D3(BJ)": 11.38, "r²SCAN-D4": 11.58, "B2GP-PLYP-D3(BJ)": 11.78, "CCSD(T)": 11.6}, "agreement": "They agree on its sign, and span 0.66 eV (6% of ωB97M-V's).", "of_which_eV": {"zero-point": -0.11, "spin–orbit": -0.35}, "dissociation_energy_of_Ir(SiH3)(CO)⁺_into_these_in_ωB97M-V_eV": 3.78}, {"dissociative ionisation": "e⁻ + Ir(SiH3)(CO) → Ir(CO) + SiH3⁺ + 2 e⁻", "eV": {"ωB97M-V": 10.69, "PBE0-D3(BJ)": 11.04, "r²SCAN-D4": 11.19, "B2GP-PLYP-D3(BJ)": 11.04, "CCSD(T)": 11.01}, "agreement": "They agree on its sign, and span 0.50 eV (5% of ωB97M-V's).", "of_which_eV": {"zero-point": -0.08, "spin–orbit": -0.32}, "dissociation_energy_of_Ir(SiH3)(CO)⁺_into_these_in_ωB97M-V_eV": 3.34}, {"dissociative attachment": "e⁻ + Ir(SiH3)(CO) → Ir(CO)⁻ + SiH3", "eV": {"ωB97M-V": 1.82, "PBE0-D3(BJ)": 1.63, "r²SCAN-D4": 1.57, "B2GP-PLYP-D3(BJ)": 1.54, "CCSD(T)": 1.48}, "agreement": "They agree on its sign, and span 0.34 eV (19% of ωB97M-V's).", "of_which_eV": {"zero-point": -0.12, "spin–orbit": 0.03}, "dissociation_energy_of_Ir(SiH3)(CO)⁻_into_these_in_ωB97M-V_eV": 4.01}, {"dissociative attachment": "e⁻ + Ir(SiH3)(CO) → Ir(CO) + SiH3⁻", "eV": {"ωB97M-V": 1.27, "PBE0-D3(BJ)": 1.5, "r²SCAN-D4": 1.58, "B2GP-PLYP-D3(BJ)": 1.78, "CCSD(T)": 1.54}, "agreement": "They agree on its sign, and span 0.51 eV (40% of ωB97M-V's).", "of_which_eV": {"zero-point": -0.16, "spin–orbit": -0.32}, "dissociation_energy_of_Ir(SiH3)(CO)⁻_into_these_in_ωB97M-V_eV": 3.46}, {"ion pair": "e⁻ + Ir(SiH3)(CO) → Ir(CO)⁺ + SiH3⁻ + e⁻", "eV": {"ωB97M-V": 9.68, "PBE0-D3(BJ)": 10.07, "r²SCAN-D4": 10.31, "B2GP-PLYP-D3(BJ)": 10.53, "CCSD(T)": 10.22}, "agreement": "They agree on its sign, and span 0.85 eV (9% of ωB97M-V's).", "of_which_eV": {"zero-point": -0.16, "spin–orbit": -0.35}}]}, {"parts": [{"species": "Ir(SiH3)", "name": "(silyl)iridium", "spins": {"Ir(SiH3)": "triplet", "Ir(SiH3)⁺": "doublet", "Ir(SiH3)⁻": "doublet"}, "in_ωB97M-V_eV": {"adiabatic ionisation energy, to Ir(SiH3)⁺ (rearranged)": 7.09, "adiabatic electron affinity": 1.77}, "notes": ["Ir(SiH3)⁺ has 1 stretched or broken Si–H bond (2.39 Å) and 1 new Ir–H contact at a bonding distance (1.55 Å).", "In the search's def2-SVP, the lowest form with the neutral's bonds is a quartet 1.4 eV higher, which may not be a minimum."]}, {"species": "CO", "name": "carbon monoxide", "spins": {"CO": "singlet", "CO⁺": "doublet"}, "in_ωB97M-V_eV": {"adiabatic ionisation energy": 14.21}, "notes": ["No form of CO⁻ was found that holds its electron and lies less than 1 eV above CO, in ωB97X-D3(BJ) and without zero-point energy."]}], "thresholds": [{"bond dissociation energy at 0 K": "Ir(SiH3)(CO) → Ir(SiH3) + CO", "eV": {"ωB97M-V": 2.16, "PBE0-D3(BJ)": 2.61, "r²SCAN-D4": 2.85, "B2GP-PLYP-D3(BJ)": 2.81, "CCSD(T)": 2.53}, "agreement": "They agree on its sign, and span 0.69 eV (32% of ωB97M-V's).", "of_which_eV": {"zero-point": -0.11, "spin–orbit": -0.33}}, {"dissociative ionisation": "e⁻ + Ir(SiH3)(CO) → Ir(SiH3)⁺ (rearranged) + CO + 2 e⁻", "eV": {"ωB97M-V": 9.25, "PBE0-D3(BJ)": 9.76, "r²SCAN-D4": 9.95, "B2GP-PLYP-D3(BJ)": 9.83, "CCSD(T)": 9.6}, "agreement": "They agree on its sign, and span 0.70 eV (8% of ωB97M-V's).", "of_which_eV": {"zero-point": -0.13, "spin–orbit": -0.13}, "dissociation_energy_of_Ir(SiH3)(CO)⁺_into_these_in_ωB97M-V_eV": 1.9}, {"dissociative ionisation": "e⁻ + Ir(SiH3)(CO) → Ir(SiH3) + CO⁺ + 2 e⁻", "eV": {"ωB97M-V": 16.38, "PBE0-D3(BJ)": 16.59, "r²SCAN-D4": 16.68, "B2GP-PLYP-D3(BJ)": 16.84, "CCSD(T)": 16.53}, "agreement": "They agree on its sign, and span 0.46 eV (3% of ωB97M-V's).", "of_which_eV": {"zero-point": -0.11, "spin–orbit": -0.33}, "dissociation_energy_of_Ir(SiH3)(CO)⁺_into_these_in_ωB97M-V_eV": 9.03}, {"dissociative attachment": "e⁻ + Ir(SiH3)(CO) → Ir(SiH3)⁻ + CO", "eV": {"ωB97M-V": 0.39, "PBE0-D3(BJ)": 0.81, "r²SCAN-D4": 0.94, "B2GP-PLYP-D3(BJ)": 0.87, "CCSD(T)": 0.47}, "agreement": "They agree on its sign, and span 0.55 eV (141% of ωB97M-V's).", "of_which_eV": {"zero-point": -0.16, "spin–orbit": -0.26}, "dissociation_energy_of_Ir(SiH3)(CO)⁻_into_these_in_ωB97M-V_eV": 2.59}, {"ion pair": "e⁻ + Ir(SiH3)(CO) → Ir(SiH3)⁻ + CO⁺ + e⁻", "eV": {"ωB97M-V": 14.61, "PBE0-D3(BJ)": 14.79, "r²SCAN-D4": 14.77, "B2GP-PLYP-D3(BJ)": 14.9, "CCSD(T)": 14.47}, "agreement": "They agree on its sign, and span 0.43 eV (3% of ωB97M-V's).", "of_which_eV": {"zero-point": -0.15, "spin–orbit": -0.26}}]}], "notes": ["In ωB97M-V the lowest dissociative ionisation here is e⁻ + Ir(SiH3)(CO) → Ir(SiH3)⁺ (rearranged) + CO + 2 e⁻, at 9.25 eV. It's the lowest in the other methods too.", "Of the thresholds given, the lowest whose ion keeps its own bonds is e⁻ + Ir(SiH3)(CO) → Ir(CO) + SiH3⁺ + 2 e⁻, at 10.69 eV.", "In ωB97M-V the lowest dissociative attachment here is e⁻ + Ir(SiH3)(CO) → Ir(SiH3)⁻ + CO, at 0.39 eV. It's the lowest in the other methods too."]}, "structures": [{"species": "Ir(SiH3)(CO)", "spin": "singlet", "spins_relaxed": ["singlet", "triplet"], "starts_relaxed": {"by the learned potential": 46, "by DFT": 10}, "in_ωB97X-D3(BJ)": {"parts": [{"part": "Ir", "count": 1, "Hirshfeld_charge_e": 0.06}, {"part": "SiH3", "count": 1, "distances_Å": {"Ir–Si": 2.262}, "Hirshfeld_charge_e": -0.02}, {"part": "CO", "count": 1, "distances_Å": {"Ir–C": 1.764}, "Hirshfeld_charge_e": -0.04}], "angles_degrees": {"C–Ir–Si": [88]}, "zero_point_energy_eV": 0.918, "harmonic_wavenumbers_cm⁻¹": "96 109 362 448 472 555 591 634 918 932 970 2102 2154 2227 2232", "atoms_Å": "Ir 0.000 0.000 0.000; Si 0.717 -0.575 2.067; H 0.957 0.565 2.990; H -0.443 -1.368 2.594; H 1.924 -1.441 2.098; C 1.536 0.836 -0.232; O 2.544 1.376 -0.364"}}, {"species": "Ir(SiH3)(CO)⁺", "spin": "doublet", "⟨S²⟩_in_ωB97M-V": 0.75, "spins_relaxed": ["doublet", "quartet"], "starts_relaxed": {"by the learned potential": 28, "by DFT": 8}, "in_ωB97X-D3(BJ)": {"parts": [{"part": "Ir", "count": 1, "Hirshfeld_charge_e": 0.31, "Hirshfeld_spin": 0.99}, {"part": "SiH3", "count": 1, "distances_Å": {"Ir–Si": 2.183}, "Hirshfeld_charge_e": 0.51, "Hirshfeld_spin": 0.01}, {"part": "CO", "count": 1, "distances_Å": {"Ir–C": 1.954}, "Hirshfeld_charge_e": 0.18, "Hirshfeld_spin": 0.0}], "angles_degrees": {"C–Ir–Si": [116]}, "zero_point_energy_eV": 0.9, "harmonic_wavenumbers_cm⁻¹": "104 240 376 408 440 497 504 686 713 933 980 1812 2263 2271 2292", "atoms_Å": "Ir 0.000 0.000 0.000; Si 0.494 -0.601 2.040; H 0.148 0.217 3.217; H -1.019 -0.968 1.018; H 1.234 -1.839 2.349; C 1.330 1.091 -0.927; O 2.145 1.712 -1.388"}}, {"species": "Ir(SiH3)(CO)⁻", "spin": "doublet", "⟨S²⟩_in_ωB97M-V": 0.76, "spins_relaxed": ["doublet", "quartet"], "starts_relaxed": {"by the learned potential": 24, "by DFT": 8}, "in_ωB97X-D3(BJ)": {"parts": [{"part": "Ir", "count": 1, "Hirshfeld_charge_e": -0.28, "Hirshfeld_spin": 1.04}, {"part": "SiH3", "count": 1, "distances_Å": {"Ir–Si": 2.466}, "Hirshfeld_charge_e": -0.45, "Hirshfeld_spin": 0.01}, {"part": "CO", "count": 1, "distances_Å": {"Ir–C": 1.841}, "Hirshfeld_charge_e": -0.28, "Hirshfeld_spin": -0.05}], "angles_degrees": {"C–Ir–Si": [179]}, "zero_point_energy_eV": 0.854, "harmonic_wavenumbers_cm⁻¹": "8 59 297 384 390 518 529 543 917 966 982 1998 2051 2052 2077", "atoms_Å": "Ir 0.000 0.000 0.000; Si 2.123 0.516 -1.143; H 2.972 1.623 -0.552; H 3.150 -0.592 -1.248; H 2.052 0.964 -2.588; C -1.571 -0.361 0.889; O -2.559 -0.583 1.461"}}], "notes_on_the_results": {"doubts": ["ωB97M-V is 0.54 eV from CCSD(T) for e⁻ + Ir(SiH3)(CO) → Ir(CO)⁺ + SiH3⁻ + e⁻ (and over 0.35 eV for the adiabatic ionisation energy and 3 more thresholds), so the main value is unsure.", "The spin–orbit shift, which is only rough for a transition metal's ions, is 0.35 eV for e⁻ + Ir(SiH3)(CO) → Ir(CO)⁺ + SiH3 + 2 e⁻ (and over 0.3 eV for the adiabatic electron affinity and 6 more thresholds)."]}, "run_times": ["search over shapes, conformers and spins, with the learned potential OrbMol-v2, 3 runs (3 to 7 atoms): 11 to 43 s each on 4 vCPUs (AMD EPYC, Intel Xeon).", "ωB97X-D3(BJ) relaxations of a neutral species, with its vibrations, and its single points in four functionals and with spin–orbit coupling, and its ions at that structure, its Hartree–Fock orbitals and its dipole in small fields, in PySCF, 5 runs (2 to 7 atoms): 21 to 1,279 s each on 4 vCPUs (AMD EPYC, Intel Xeon).", "CCSD(T) in a quadruple-zeta basis, in PySCF, 6 runs (7 atoms): 128 to 759 s each on 16 vCPUs (AMD EPYC, Intel Xeon).", "search over the ions' shapes, conformers and spins, with the learned potential OrbMol-v2, 4 runs (3 to 7 atoms): 14 to 28 s each on 4 vCPUs (AMD EPYC).", "ωB97X-D3(BJ) relaxations of a cation, with its vibrations, and its single points in four functionals and with spin–orbit coupling, in PySCF, 5 runs (2 to 7 atoms): 26 to 797 s each on 4 vCPUs (AMD EPYC).", "ωB97X-D3(BJ) relaxations of an anion, with its vibrations, and its single points in four functionals and with spin–orbit coupling, in PySCF, 4 runs (3 to 7 atoms): 55 to 1,176 s each on 4 vCPUs (AMD EPYC).", "CCSD(T) in a quadruple-zeta basis, in PySCF, 9 runs (3 to 5 atoms): 80 to 268 s each on 8 vCPUs (AMD EPYC, Intel Xeon).", "CCSD(T) in a quadruple-zeta basis, in PySCF, 5 runs (2 to 4 atoms): 7 to 25 s each on 4 vCPUs (AMD EPYC).", "ωB97X-D3(BJ) relaxations of an anion, in PySCF (2 atoms): 14 s on 4 vCPUs (AMD EPYC).", "a repeat of a neutral's Hartree–Fock orbitals, in PySCF (7 atoms): 17 s on 16 vCPUs (AMD EPYC)."]}